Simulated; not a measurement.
{"formula": "TiZnGaAl", "space_group": "Pmmm", "property": "electric field gradients and quadrupole couplings", "method": {"name": "r²SCAN", "program": "dft", "known_error": "In our tests on 74 crystals, 83 quadrupole couplings of various elements lay typically 10% from the measured ones, and within 25% four times in five, though small ones can be far off."}, "notes": ["The gradients are for atoms at rest. Vzz is the tensor's principal value of largest size. A coupling is the size of eQVzz/h, for the isotope's tabulated quadrupole moment Q (Stone, IAEA, INDC(NDS)-0833, 2021)."], "caution": "Some of these results are doubtful; see the notes after them.", "values": {"sites": {"Ti": {"Vzz_1e21_V_per_m2": -0.6, "asymmetry": 0.11, "isotope": "49Ti", "quadrupole_coupling_size_MHz": 3.59, "highest_NQR_line_MHz": 0.768}, "Zn": {"Vzz_1e21_V_per_m2": 4.33, "asymmetry": 0.5, "isotope": "67Zn", "quadrupole_coupling_size_MHz": 12.8, "highest_NQR_line_MHz": 3.67}, "Ga": {"Vzz_1e21_V_per_m2": 7.06, "asymmetry": 0.06, "isotope": "69Ga", "quadrupole_coupling_size_MHz": 29.2, "highest_NQR_line_MHz": 14.6}, "Al": {"Vzz_1e21_V_per_m2": 2.47, "asymmetry": 0.35, "Vzz_axis": "along b", "isotope": "27Al", "quadrupole_coupling_size_MHz": 8.76, "highest_NQR_line_MHz": 2.57}}}, "structure": {"cell": {"a": 3.865, "b": 3.907, "c": 3.944}, "sites": [["Ti", "1a", 0, 0, 0], ["Zn", "1g", 0, 0.5, 0.5], ["Ga", "1f", 0.5, 0.5, 0], ["Al", "1d", 0.5, 0, 0.5]], "relaxed_in": "r²SCAN", "starting_structure": "a calculated one from the Alexandria database"}, "ground_state": {"method": "r²SCAN", "program": "dft", "energy_above_hull_meV_per_atom": 0, "magnetic_order": "none"}, "notes_on_the_results": {"notes": ["By Löwdin's projections, Al's p orbital along the axis of Vzz holds 0.74 electrons, and the two across it 0.88 each on average. These counts move charge from anions to cations, so they compare only between sites with like neighbours, and to about 0.03 electron. In our tests an imbalance of under 0.2 electron followed the gradient poorly.", "At Ti, Zn and Ga, a coarser mesh of k-points may change the gradient by up to a quarter, or by 0.04 × 10²¹ V/m² where it is small."]}, "run_times": {"this_property": ["r²SCAN single point with electric field gradients, 2 runs (4 atoms): 11 s (6,300 k-points) and 29 s (16,758 k-points) on 16 vCPUs (AMD EPYC).", "r²SCAN single point (4 atoms, 3,456 k-points): 26 s on 4 vCPUs (AMD EPYC).", "Together these used 12 vCPU-minutes."]}}